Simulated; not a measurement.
{"formula": "Ba3Rh2O9", "space_group": "R-3c", "property": "magnetocrystalline anisotropy and orbital moments", "method": {"name": "r²SCAN with spin–orbit coupling, in the projected form, by second variation, without the spins' canting", "program": "dft", "known_error": "Our tests hardly cover such a crystal, and so don't give its error. r²SCAN has no unique form for spins that can tilt. On 60 random magnets with small cells, in the DFT code but with older PAW data and coarser k-meshes, the spin–orbit part in its multicollinear form, which we trust less, differed from the projected form's by a median of 21%, and had the other sign for 6."}, "notes": ["With 4d and 5d ions we have set three insulators against measurements, whose sizes are uncertain by a factor of two or three. For SrRu₂O₆ and NaOsO₃ r²SCAN gave the measured easy axis, but a smaller size, by up to about five times, or fifteen with canting left out. For (NH₄)₂ReF₆, with rubidium standing in for its ammonium, it gave about twice the size that a powder's susceptibility suggests, and the other sign.", "The anisotropy is for 0 K, and includes the dipolar energy. We haven't tested the orbital moments against measurements.", "An element's sites are numbered as they come in the structure.", "The remaining notes are on the crystal's structure and ground state.", "r²SCAN can choose the wrong magnetic order, or give one to a crystal that really has none."], "caution": "The crystal's structure or ground state is in some doubt; see the notes after the results.", "values": {"anisotropy_constant_MJ_per_m3": 1.6, "anisotropy_energy_meV_per_magnetic_atom": 1.0, "easy_axis": "c", "direction_is_clear_of_the_known_error": null, "orbital_moments_μB": {"spins along c": {"Rh": 0.001, "O2": 0.01}, "spins along a": {"Rh": 0.009, "O2": 0.007}}}, "structure": {"cell": {"a": 10.002, "c": 13.884}, "sites": [["Ba", "18e", 0.3337, 0, 0.25], ["Rh", "12c", 0, 0, 0.1494], ["O", "18e", 0.851, 0, 0.25], ["O", "36f", 0.0007, 0.1625, 0.4132]], "relaxed_in": "r²SCAN", "starting_structure": "a calculated one from the Alexandria database"}, "ground_state": {"method": "r²SCAN", "program": "dft", "energy_above_hull_meV_per_atom": 0, "magnetic_order": "antiferromagnetic"}, "notes_on_the_results": {"notes": ["In the calculated order, spins are opposed in all of the Rh–Rh pairs at 2.79 Å. The real crystal's pattern can be another.", "These values may be far off, even in sign, since it is an insulator whose Rh has a d orbital of the minority spin that is 61% full.", "Spin–orbit coupling is added to the collinear state by second variation. In r²SCAN the spin moments within atomic spheres are Rh ±1.03, O2 ±0.36 μB. The magnetic atoms are taken to be those of Rh. Without spin–orbit coupling, and on a rough k-mesh, the gap is about 1.1 eV.", "The easy axis comes out as c. Spins at right angles to it, along a, cost 1.00 meV per magnetic atom more, so K = 1.60 MJ/m³, to within about 0.02 from the k-points and their smearing.", "In meV per magnetic atom, the energy along a less that along c is made of +1.02 from spin–orbit coupling in second variation and −0.02 from the dipolar fields between the atoms (without a sample's shape). Half the change in each element's spin–orbit energy is Ba +0.10, Rh +0.85, O +0.06. That splits what two elements cause together equally between them, and would add up to the first part if second order were exact.", "Orbital moments are means over a site's atoms, projected on orthogonalised (Löwdin) atomic orbitals, in second variation, and positive where parallel to the atom's spin.", "The dipolar part is summed over the spin density of the run without spin–orbit coupling. It leaves out each atom's field on itself, taking an atom to be all the points that lie nearest to it.", "In its projected form, r²SCAN sees the spin density only along the direction that is being tested, so a tilt of the spins away from that direction has no exchange field. Symmetry lets the spins cant when they lie along some of these directions. The projected form leaves out the energy of that canting, which can exceed the whole anisotropy, and reverse its sign. Second variation in the multicollinear form, which includes canting but can also give an ion a false anisotropy, above all one of spin ½, would make the whole energy along a less that along c +1.08 meV per magnetic atom, in place of +1.00.", "The finest k-mesh has 216 points, with a smearing of 0.05 eV. The directions are compared by their free energies at that smearing. The PAW data and the cutoff, of 594 eV, are the defaults of the DFT code.", "The remaining notes are on the crystal's structure and ground state.", "Without a U, the gap in r²SCAN of a compound with moments on an open d shell can be several times too narrow.", "The ground state leaves out spin–orbit coupling, which is strong on Rh, and can change or remove the moments, and with them the order and any gap."]}, "run_times": {"this_property": ["r²SCAN single point (28 atoms, 3×3×3 k-mesh, spin-polarised): 13 s on 8 vCPUs (AMD EPYC).", "NumPy and SciPy, dipolar sum over the spin density: 12 s on 8 vCPUs (AMD EPYC).", "r²SCAN single point with force-theorem magnetic anisotropy, continued from the converged state, 2 runs (28 atoms, 3×3×3 k-mesh, 6×6×6 k-mesh for the non-self-consistent bands, spin-polarised): 90 s to 2.5 min each on 8 vCPUs (AMD EPYC).", "Together these used 35 vCPU-minutes."]}}